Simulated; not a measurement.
{"formula": "Pd3Pt4Cu2", "space_group": "C2/m", "property": "orbital make-up of the electronic states", "method": {"name": "r²SCAN, with Löwdin's projections of the states", "program": "our DFT code", "known_error": "In our tests on 61 crystals, our DFT code and VASP agreed within 0.05 eV on a centre and 1 point on a share nine times in ten, but another choice of orbitals often changes a share by 10 to 60% of itself, and typically moves a centre by 0.1 eV, or by 0.3 for an early metal's d and 0.7 for a metal's p."}, "notes": ["Our DFT code projects the states on free atoms' orbitals, made orthogonal by Löwdin's method, and our own script averages over energy, so counts and shares are approximate.", "A shell's centre is the mean energy of the middle 80% of its filled states, over all its element's atoms, and its marks are the means around their 10% and 90% points. Its count includes its share of the bonds, so a formally empty shell has one too.", "Energies are from the Fermi level, and states are counted down to −12 eV. A shell may have gaps between its marks, so its centre is a mean and needn't be a level. Weight in a distant band can pull a mark far out, and the centre too.", "Densities of states are of both spins, and are converged to about 5%, except beside narrow peaks and in dips. Those at the Fermi level are averaged over about 0.1 eV, so beside a steep edge they take in its tail.", "The rest of the states lies in shells that aren't named, such as most elements' outer s, or in no orbital, as between the atoms. Most metals' empty p shells aren't projected on, so their neighbours' counts and shares take in part of that weight.", "These states are calculated without spin–orbit coupling, which would split Pt 5d."], "caution": "The crystal's structure or ground state is in some doubt; see the notes after the results.", "values": {"filled_shells": {"Pd 4d": {"electrons_per_atom": 9.3, "centre_eV": -2.87, "lower_mark_eV": -5.3, "upper_mark_eV": -0.6}, "Pt 5d": {"electrons_per_atom": 9.0, "centre_eV": -3.12, "lower_mark_eV": -5.5, "upper_mark_eV": -0.5}, "Cu 3d": {"electrons_per_atom": 9.7, "centre_eV": -2.16, "lower_mark_eV": -3.9, "upper_mark_eV": -0.8}}, "states_at_the_fermi_level_per_eV_per_atom": 1.24, "mean_states_per_eV_per_atom_in_ranges_from_the_fermi_level": {"−1.5 to 0 eV": 1.59, "−0.3 to 0 eV": 1.46, "0 to 0.3 eV": 0.86, "0 to 1.5 eV": 0.42}, "shares_at_the_fermi_level_percent": {"Pt 5d": 50, "Pd 4d": 36, "Cu 3d": 7, "the rest": 6}, "states_at_the_fermi_level_per_eV_per_atom_of_its_element": {"Pd 4d": 1.35, "Pt 5d": 1.4, "Cu 3d": 0.41}}, "structure": {"cell": {"a": 8.666, "b": 3.85, "c": 8.225, "beta": 109.05}, "sites": [["Pd", "2a", 0, 0, 0], ["Pd", "4i", 0.3295, 0, 0.4439], ["Pt", "4i", 0.0047, 0, 0.67], ["Pt", "4i", 0.332, 0, 0.1104], ["Cu", "4i", 0.336, 0, 0.7784]], "relaxed_in": "r²SCAN", "starting_structure": "a calculated one from the Alexandria database"}, "ground_state": {"method": "r²SCAN", "program": "our DFT code", "energy_above_hull_meV_per_atom": 24, "magnetic_order": "ferromagnetic", "kind_of_order_is_decided_in_this_method": false}, "notes_on_the_results": {"notes": ["Within 1.5 eV of the Fermi level the density of states, per eV and atom and averaged over about 0.1 eV, is highest (1.78) at the lower end of that range. Within 1.5 eV of the Fermi level it is lowest (0.23) at +1.20 eV.", "The remaining notes are on the crystal's structure and ground state.", "The magnetic order is undecided, since the lowest states are too close to rank with confidence. DFT often gives a metal weak moments that the real one lacks, so this one's may not be real.", "The moments vanish in a run with spin–orbit coupling, so the magnetic order that is given may exist only without it."]}, "run_times": {"this_property": ["Our DFT code, r²SCAN single point with density of states (9 atoms, 11×11×11 k-mesh, 20×20×20 k-mesh for the density of states, spin-polarised): 6.3 min on 16 vCPUs (AMD EPYC)."]}}